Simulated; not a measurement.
{"subject": "Segregation of Cl in place of Ru to the coincidence interface of RuAl(110) with O-terminated α-quartz SiO2(0001)", "series": ["Guests in place of Ru at the coincidence interface of RuAl(110) with O-terminated α-quartz SiO2(0001), in which the guest changes", "Cl in place of Ru at the interfaces of RuAl (CsCl type), in which the other material or the faces that meet changes"], "method": "Plane-wave PAW r²SCAN, at a cutoff of 540 eV, with no spin–orbit coupling, zero-point energy or entropy. The periodic cell has 234 sites and one guest for every 1.26 nm² of the interface, 8.4 Å from its images. Its size is fixed, and its second interface, whose atoms are held, is 13.8 Å away across the RuAl. The learned potential PET-MAD proposed forms at the interface from 70 starts. r²SCAN relaxed 4 of those forms, mostly the likeliest to be lowest. The perfect crystal, in a cell of 128 sites, was searched likewise. Throughout, the perfect crystal included, the guest replaces one Ru atom. It may prefer another sort of site, which isn't compared here. A guest beside a vacancy wasn't tried, and a large one may lie lower there. Nor was it tried on the sites of the SiO2 or inside that, where it may lie lower. Relaxations ran to 0.015 eV/Å, looser than the program's default, on 3 k-points with a Gaussian smearing of 0.25 eV. Each energy is a single point on 19 k-points, at a smearing of 0.15 eV, with a search for lower electronic states, extrapolated to no smearing. In those the program solves a few k-points and interpolates to the rest, which isn't its default, and the search's trials take a coarser mesh. The other cells' meshes are about as dense. The other methods are such single points on r²SCAN's lowest structures, scaled to their own volume of RuAl: PBEsol (510 eV, lengths × 0.9975) and RPBE (510 eV, lengths × 1.0131). Neighbours are an element's atoms up to 1.25 times as far as its nearest. A segregation energy is a form's energy less that of the guest's lowest form in the perfect crystal, so a negative one means that the interface binds it. Whether the guest would dissolve or precipitate isn't tested.", "known_errors": "In our tests on 6 cases at interfaces, twice the area moved the lowest segregation energy by 0.04 eV on average (8% of the mean size, and at most 0.11 eV), and the change in the work of separation by 0.07 eV on average (8% of the mean size, and at most 0.18 eV). Harder searches on other potentials found a form over 0.05 eV lower, in the bulk or at the interface, in none of 20 random cases, and on the faces in 4 of 20. None of those tests had a compound wire or SiO2. ", "lab_check": "Too few measurements could be compared to pass or fail our segregation energies at interfaces. Against the only one, a loosely measured enthalpy at Al's interface with Al₂O₃, r²SCAN bound the guest too weakly, by 57% of the measured size.", "clean_interface": {"method": "r²SCAN", "surface_cells_of_wire_and_partner": [10, 6], "angle_between_their_shortest_lattice_vectors_deg": 0.0, "wire_strain_percent": 0, "partner_principal_strains_percent": [1.1, -1.0], "wire_thickness_A": 13.8, "partner_thickness_A": 10.7, "wire_atoms_in_a_full_layer": 20, "wire_atoms_added_at_the_interface": 12, "wires_outer_layers": [{"atoms": 12, "spacing_from_the_partners_first_layer_A": 1.12}], "pairs_across_the_interface": {"Al-O": {"shortest_A": 1.73, "within_2.24_A": {"pairs_per_nm2": 15.1, "mean_A": 1.89}}, "Al-Si": {"shortest_A": 2.64, "within_2.78_A": {"pairs_per_nm2": 0.8, "mean_A": 2.64}}, "Ru-O": {"shortest_A": 2.17, "within_2.54_A": {"pairs_per_nm2": 1.6, "mean_A": 2.18}}, "Ru-Si": {"shortest_A": 3.04, "within_3.08_A": {"pairs_per_nm2": 0.8, "mean_A": 3.04}}}, "work_of_separation_J_m2": 6.27, "parted_face": "The faces keep the interface's own arrangement or number of atoms, so they aren't both perfect.", "work_of_adhesion_against_a_perfect_face_J_m2": 5.44, "work_of_parting_one_layer_within_the_wire_J_m2": 3.55, "bonds_that_the_partners_bare_face_formed_A": {"O-O": [1.61, 1.61, 1.61, 1.61, 1.61, 1.62]}, "partner": "Every layer of it has distorted, by 0.17 to 1.03 Å.", "doubts": ["Some of these results are doubtful; see the notes after them."], "found_by": "learned potentials' searches over translations and the number of the wire's formula units, with the lowest forms relaxed in r²SCAN. The orientation and termination were chosen, and the interface was kept sharp.", "antisites": "The clean interface already has Ru on sites of the crystal's Al (2.4 to 2.6 Å from the plane). Sites here are named by their atoms in the clean cell. So a guest or vacancy in such an atom's place is really on the other sublattice, and its binding includes that antisite's removal, while the other element in its place restores the crystal's order.", "notes_on_the_results": {"doubts": ["It has an electronic state 0.10 eV a cell below the one in which it was relaxed."]}}, "doubts": ["Some of these results are doubtful; see the notes after them."], "in_the_perfect_crystal": [{"form": "in place of Ru", "r²SCAN": {"site_without_the_guest": {"neighbours": "8 Al at a mean 2.58 Å and 6 Ru at a mean 2.98 Å", "Voronoi_volume_A3": 13.3}, "guest_off_that_site_A": 0.55, "guest_to_neighbours_A": {"Al": [2.36, 2.66, 2.66, 2.67, 2.94], "Ru": [2.63, 2.65, 2.65]}, "guest_Voronoi_volume_A3": 14.9, "largest_move_of_the_host_A": 0.32, "guest_Bader_charge_e": -0.89}}], "at_the_interface": [{"form": "off its site, 0.4 Å from the plane, towards the SiO2, with one Ru site left empty 1.7 Å away", "such_places_per_nm2": 0.79, "r²SCAN": {"site_without_the_guest": {"neighbours": "1 O at a mean 2.19 Å, 3 Ru at a mean 2.65 Å and 5 Al at a mean 2.63 Å", "Voronoi_volume_A3": 14.9}, "guest_off_that_site_A": 1.66, "guest_to_neighbours_A": {"Al": [2.24, 2.34], "O": [2.83, 2.85, 2.87, 3.07, 3.09, 3.1, 3.33], "Si": [3.0, 3.33, 3.55, 3.59]}, "guest_Voronoi_volume_A3": 19.7, "largest_move_of_the_host_A": 0.65, "guest_Bader_charge_e": -0.88, "segregation_energy_eV": -5.21}}, {"form": "in place of Ru, on the plane (the roomiest site)", "such_places_per_nm2": 0.79, "r²SCAN": {"site_without_the_guest": {"neighbours": "1 O at a mean 2.17 Å, 3 Ru at a mean 2.59 Å and 5 Al at a mean 2.79 Å", "Voronoi_volume_A3": 15.2}, "guest_off_that_site_A": 1.05, "guest_to_neighbours_A": {"Al": [2.27, 2.7], "Ru": [2.62, 2.69], "O": [2.87, 2.97, 3.0, 3.18, 3.27, 3.54]}, "guest_Voronoi_volume_A3": 18.8, "largest_move_of_the_host_A": 0.71, "guest_Bader_charge_e": -0.79, "segregation_energy_eV": -4.62}}, {"form": "off its site, 1.0 Å from the plane, with one Ru site left empty 2.1 Å away", "such_places_per_nm2": 0.79, "r²SCAN": {"site_without_the_guest": {"neighbours": "7 Al at a mean 2.58 Å, 5 Ru at a mean 2.86 Å and 2 O at a mean 3.58 Å", "Voronoi_volume_A3": 13.7}, "guest_off_that_site_A": 2.14, "guest_to_neighbours_A": {"Al": [2.31, 2.63], "Ru": [2.45], "O": [2.99, 3.05, 3.18, 3.21, 3.37, 3.56]}, "guest_Voronoi_volume_A3": 20.1, "largest_move_of_the_host_A": 2.05, "guest_Bader_charge_e": -0.81, "segregation_energy_eV": -3.69}}, {"form": "in place of Ru, 1.9 Å from the plane (the tightest site)", "such_places_per_nm2": 0.79, "r²SCAN": {"site_without_the_guest": {"neighbours": "5 Al at a mean 2.58 Å and 8 Ru at a mean 2.82 Å", "Voronoi_volume_A3": 13.3}, "guest_off_that_site_A": 0.89, "guest_to_neighbours_A": {"Al": [2.32, 2.83], "Ru": [2.37, 2.44, 2.64, 2.7], "O": [2.83, 3.07]}, "guest_Voronoi_volume_A3": 15.2, "largest_move_of_the_host_A": 0.91, "guest_Bader_charge_e": -0.78, "segregation_energy_eV": -1.32}}], "lowest_form": {"segregation_energy_eV": {"r²SCAN": -5.21, "PBEsol": -4.84, "RPBE": -4.84}, "agreement": "The methods agree on the sign. In r²SCAN, PBEsol and RPBE the interface binds the guest. They span 0.37 eV, or 7% of the largest."}, "cohesion": {"method": "The cell is parted between its two materials by 13 Å of vacuum, with a dipole correction, and relaxed. The change in the work of separation is the guest's energy on the faces less that in its lowest form at the interface (Rice and Wang's measure), so a positive one strengthens it and a negative one embrittles it. This is ideal brittle parting, with no plasticity, and it matters only as far as the guest gathers there. r²SCAN relaxed 2 of the potential's forms on the faces. The two materials stay joined at the cell's second interface.", "lab_check": "This sort missed its lab check, of the sign of a guest's effect on adhesion. With the guest in the lowest form that counted on either face, r²SCAN (in some cases r²SCAN+rVV10) had the right sign in 12 of 13 cases where it lowers a measured adhesion, and in 6 of 11 where it raises one (3 of 11 before we found values on oxides' faces unsound, and stopped counting them). With the guest kept on the wire's face those were 9 of 13 and 9 of 11. Most of the measurements are loose, and a bare face can be far more reactive than a real one.", "doubts": ["The bare oxygen-rich face is far more reactive than a real one, and the lowest way of pairing its oxygens wasn't searched for.", "Some of these results are doubtful; see the notes after them."], "with_the_guest_on_the_face_of_the_wire": {"form": "1.7 Å beyond the outermost plane of the face of RuAl, with one Ru site left empty 2.7 Å away", "r²SCAN": {"site_without_the_guest": {"neighbours": "3 Ru at a mean 2.77 Å and 5 Al at a mean 2.58 Å"}, "guest_off_that_site_A": 2.73, "guest_to_neighbours_A": {"Al": [2.26, 2.49]}, "largest_move_of_the_host_A": 0.38, "guest_Bader_charge_e": -0.91, "change_in_work_function_eV": -0.04, "segregation_energy_eV": -5.28}, "change_in_work_of_separation_eV_per_guest": {"r²SCAN": -0.07, "PBEsol": -0.1, "RPBE": -0.25}, "at_this_coverage": {"r²SCAN": {"J_m2": -0.01, "percent_of_the_clean_work": -0.1}}, "agreement": "The methods agree on the sign. In r²SCAN, PBEsol and RPBE it lowers the work of this parting, which may not be the easiest. They span 0.18 eV, or 72% of the largest."}, "with_the_guest_on_the_face_of_the_other_material": "No value is given. That parting may be the easier one.", "notes_on_the_results": {"doubts": ["In r²SCAN and RPBE, on the faces, the cell without the guest is magnetic, which may be an artefact.", "The clean RuAl parts more easily within itself, so this isn't where the joint would break, and its own atoms may also gain by staying on the other face.", "So its faces are metastable, and the value of a guest that disturbs them is unsure by up to about 1.3 eV."]}}, "structure": {"about": "The lowest form at the interface, relaxed in r²SCAN, in Å, from the guest outwards. The interface is normal to z.", "cell": [[0.0, 8.436, 0.0], [-14.914, 0.0, 0.0], [-0.48, -0.466, 24.499]], "atoms": "Cl 0.00 0.00 0.00; Al 1.64 -1.24 -0.88; Al -1.94 -0.62 -1.15; O -1.51 0.12 2.39; O 2.81 -0.37 0.30; O -1.87 2.11 0.53; Si -2.51 0.92 1.36; O -0.68 -2.36 1.83; O -3.08 -0.15 0.24; O 1.46 -2.73 0.10; Ru -0.32 -0.68 -3.13; Si -0.81 -1.21 2.99; O 2.06 2.00 1.67; Al 1.25 1.37 -2.99; Si 3.21 0.98 1.15; Si 0.44 -3.34 1.23; Al -1.60 3.27 -0.74; O 0.69 -0.95 3.56; Ru -2.01 1.36 -2.99; O -0.12 3.92 0.23; Ru 2.64 -0.73 -3.06; Al 4.09 -0.08 -1.09; Ru -1.49 -2.87 -2.77; Ru 1.09 -2.79 -3.08; O 4.15 1.58 -0.05; Al 1.15 4.15 -1.13; Ru -0.38 3.35 -3.05; Si 1.80 3.01 2.94; O -3.64 1.61 2.30; O 0.59 2.48 3.87; Ru -3.43 -0.90 -3.02; Ru -3.25 -3.13 -1.19; O 4.03 0.49 2.45; Al -4.73 -0.57 -0.75; O 1.34 -3.97 2.40; O -1.74 -1.75 4.21; O -4.62 -2.20 0.21; O -1.93 3.30 3.47; Si 1.81 -1.38 4.66; Ru -0.42 1.31 -5.06; Ru 2.64 3.46 -2.94; O 3.24 -1.57 3.91; Al 4.18 3.21 -0.97; O 4.75 -1.91 1.71; Al 1.17 -0.77 -5.22; Si 4.45 -0.98 2.99; Si -0.82 2.88 4.59; Al 4.17 1.43 -3.25; Si -3.47 3.05 3.02; Al -1.86 -0.84 -5.15; Ru -3.41 3.47 -2.74; O -4.19 -1.19 3.54; Ru -4.67 1.28 -3.00; O -5.59 1.17 0.14; O -1.26 1.54 5.38; Al 4.11 -2.90 -3.00; O 3.17 3.21 3.75; Ru -0.36 -2.92 -5.09; Al -5.22 2.69 -0.88; Ru 2.61 1.34 -5.17; Si -3.21 -1.44 4.80; O 4.36 -4.17 0.42; O 1.89 -0.22 5.77; O -4.01 -4.20 2.03; O 1.41 -2.76 5.42; Ru -3.35 1.25 -5.12; Si -5.16 -3.37 1.21; Al 1.16 3.41 -5.15; Ru 5.54 -0.75 -2.93; Si 5.44 -3.23 1.10; Al -1.88 3.40 -5.12; Ru 2.65 -2.92 -5.15; Al -5.03 -2.93 -3.02; O -3.20 -0.16 5.79; Ru -3.28 -2.96 -4.96; O -6.16 0.13 2.47; Al 4.13 -0.76 -5.18; Si -5.76 -1.25 3.18; O -4.33 2.93 4.38; O 3.94 1.35 5.45; Si -2.24 0.92 6.51; O -6.08 -2.55 2.26; Ru -6.31 -0.80 -2.87; Si 4.35 2.74 4.75; O -0.65 4.11 5.62; Si -6.85 0.82 1.18; O 5.81 -0.80 3.82; O 7.06 -0.18 0.49; Al 6.93 -1.15 -0.94; Al -4.87 -0.86 -5.15; Si 2.87 0.82 6.53; O -6.02 3.97 0.30; O 6.64 -2.84 -0.01; O -3.74 -2.73 5.61; Ru -0.36 -0.85 -7.22; Si 0.31 -3.34 6.47; Ru 5.72 3.46 -2.91; O 5.72 2.48 3.94; Al 4.15 3.41 -5.13; O -0.47 -2.10 7.15; Al 1.12 1.29 -7.28; Al -1.81 1.28 -7.26; O 2.01 2.03 7.14; O 6.20 -3.98 2.32; O 7.22 2.12 1.70; Ru 2.64 -0.82 -7.28; Ru 5.69 1.31 -5.18; Al 7.10 1.26 -2.99; Al -4.83 3.42 -5.09; Ru -6.40 3.38 -2.99; O -1.43 0.22 7.71; Al 1.17 -2.93 -7.24; Ru -3.34 -0.82 -7.21; Ru -0.36 3.42 -7.21; Si 6.80 3.11 2.92; Al -1.89 -2.94 -7.24; O -3.10 2.13 7.13; Ru 5.55 -2.90 -5.17; O -6.60 -1.42 4.53; Ru -6.27 1.29 -5.07; Si -5.83 3.02 4.95; Al 7.05 -2.82 -3.22; O 4.52 3.85 5.91; Al 4.12 1.30 -7.24; Ru 2.63 3.41 -7.25; O -6.78 3.48 3.74; Si -0.85 -1.13 8.40; Si 6.78 -1.30 5.00; Al 7.40 4.21 -0.95; O 3.66 0.16 7.76; O -6.37 1.61 5.53; Ru -3.34 3.35 -7.19; Ru -6.32 -2.93 -5.15; O 4.36 -2.24 7.16; Al 7.11 -0.81 -5.11; O 0.97 -4.16 7.69; O 6.31 -2.75 5.48; Al -4.86 1.27 -7.27; Si -4.77 -3.26 6.73; Al 4.12 -2.93 -7.30; Si 1.69 3.01 8.38; Si 5.34 -3.38 6.59; Al -4.79 -2.94 -7.20; O 6.73 -0.22 6.21; Ru 5.61 -0.81 -7.26; Al 7.09 3.42 -5.19; O 0.36 -0.70 9.41; Ru -0.37 1.28 -9.36; Al 1.11 -0.82 -9.36; Si 4.21 -1.21 8.40; O -5.63 -2.04 7.33; O -5.83 -4.32 6.13; Si -3.35 3.07 8.42; Al -1.84 -0.85 -9.36; Ru -6.33 -0.84 -7.24; O -3.94 -3.95 7.92; O -1.90 -1.91 9.38; Ru 5.60 3.39 -7.27; Ru -0.33 -2.96 -9.33; Ru 2.64 1.27 -9.36; O 0.78 2.23 9.52; Si -7.24 0.97 6.73; Ru -3.32 1.26 -9.36; Al 1.16 3.37 -9.38; O -6.22 0.44 7.86; Al -1.87 3.39 -9.35; O -2.05 3.36 9.34; O 3.14 -1.80 9.47; Ru 2.60 -2.93 -9.38; Ru -6.31 3.39 -7.23; O 6.72 2.08 7.40; Al 7.12 1.29 -7.28; Si -5.74 -0.95 8.49; Al 4.14 -0.85 -9.40; O 2.95 3.56 9.23; Ru -3.34 -2.95 -9.33; O -4.43 -0.81 9.42; Al 7.07 -2.94 -7.23; Al -4.84 -0.84 -9.35; O -4.45 2.34 9.37; O 6.25 -3.86 7.85; Al 4.08 3.39 -9.36; O 5.54 -0.85 9.25; Ru -0.60 0.73 10.89; Ru 5.59 1.28 -9.35; Al -4.80 3.37 -9.34; Al 0.66 -1.59 10.98; Ru 2.05 0.87 11.01; Si 6.60 3.19 8.55; Al -2.36 -1.15 10.96; Ru 5.61 -2.95 -9.36; Ru -6.32 1.27 -9.36; Ru -1.15 -3.43 10.83; O 5.44 2.79 9.66; Al -2.20 2.61 10.98; Al 0.58 3.18 11.05; Al 1.11 1.27 -11.41; Ru -0.35 -0.84 -11.53; Ru -6.33 -2.95 -9.29; Ru 2.34 -3.45 10.85; Ru -3.97 0.80 10.92; Al 3.72 2.80 10.71; Al 3.55 -1.17 11.10; Al -1.85 1.24 -11.51; Al 7.09 -0.83 -9.35; Ru 2.59 -0.84 -11.49; Al -1.75 -2.92 -11.35; O -6.79 -1.43 9.68; Al 1.12 -2.96 -11.50; Ru -0.38 3.36 -11.48; Ru -3.33 -0.88 -11.49; Ru 5.20 0.76 10.94; Al 7.11 3.37 -9.37; Al 4.13 1.25 -11.47; Al -5.24 -1.46 11.02; O -7.03 3.25 9.55; Ru 2.65 3.35 -11.56; Ru -3.83 -3.57 11.22; Al -5.51 2.88 10.73; Al -4.76 1.26 -11.41; Al 4.05 -2.93 -11.42; Ru -3.36 3.45 -11.61; Al 6.53 -1.39 10.68; Al -4.93 -2.91 -11.34; Ru 5.15 -3.46 11.13; Ru 5.65 -0.89 -11.55; Ru -6.85 0.67 11.14; Ru -6.37 -0.79 -11.52; Ru 5.55 3.40 -11.48; Al 6.65 2.85 11.14; Ru -6.83 -3.42 11.05; Al 7.03 1.30 -11.39; Ru -6.27 3.34 -11.47; Al 7.15 -2.98 -11.38"}, "notes_on_the_results": {"doubts": ["In r²SCAN and RPBE, at the interface, the cell without the guest is magnetic, which may be an artefact."]}, "run_times": ["relaxations with the learned potential PET-MAD, which propose the guest's sites, 3 runs (128 to 234 atoms): 47 to 1,525 s each on 16 vCPUs (AMD EPYC, Intel Xeon).", "r²SCAN relaxation, 2 runs (128 atoms): 159 to 440 s each on 8 vCPUs (AMD EPYC, Intel Xeon).", "r²SCAN single point, with a search for lower electronic states, in the DFT code, 3 runs (128 to 234 atoms): 33 to 302 s each on one H100.", "r²SCAN single point, with a search for lower electronic states, in the DFT code (128 atoms): 344 s on 16 vCPUs (AMD EPYC).", "PBEsol stresses of the perfect crystal, for its lattice, in the DFT code (2 atoms): 5 s on 16 vCPUs (AMD EPYC).", "PBEsol single point, with a search for lower electronic states, in the DFT code (128 atoms): 154 s on 16 vCPUs (Intel Xeon).", "PBEsol single point, with a search for lower electronic states, in the DFT code (128 atoms): 25 s on one H200.", "RPBE stresses of the perfect crystal, for its lattice, in the DFT code (2 atoms): 5 s on 16 vCPUs (AMD EPYC).", "RPBE single point, with a search for lower electronic states, in the DFT code (128 atoms): 185 s on 16 vCPUs (AMD EPYC).", "RPBE single point, with a search for lower electronic states, in the DFT code (128 atoms): 24 s on one H200.", "r²SCAN relaxation, 9 runs (234 atoms): 197 to 769 s each on 16 vCPUs (AMD EPYC, AMD EPYC 9755, Intel Xeon, Intel Xeon 6975P-C).", "r²SCAN single point, with a search for lower electronic states, in the DFT code, 5 runs (234 atoms): 1,094 to 7,057 s each on 32 vCPUs (AMD EPYC, Intel Xeon).", "PBEsol single point, with a search for lower electronic states, in the DFT code, 3 runs (234 atoms): 43 to 64 s each on one H100.", "PBEsol single point, with a search for lower electronic states, in the DFT code (234 atoms): 530 s on 32 vCPUs (Intel Xeon).", "RPBE single point, with a search for lower electronic states, in the DFT code, 3 runs (234 atoms): 63 to 73 s each on one H100.", "RPBE single point, with a search for lower electronic states, in the DFT code (234 atoms): 902 s on 32 vCPUs (AMD EPYC).", "r²SCAN relaxation, in which at least one calculation stopped for want of memory: 857 s on 16 vCPUs (AMD EPYC).", "r²SCAN relaxation (234 atoms): 1,301 s on 32 vCPUs (Intel Xeon).", "r²SCAN relaxation, 4 runs (234 atoms): 79 to 96 s each on one H100."]}